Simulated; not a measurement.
{"formula": "W2Cr3B4", "space_group": "P2_1/c", "property": "plasma frequency and Fermi velocity", "method": {"name": "r²SCAN", "program": "The DFT code and BoltzTraP2 26.3.1", "known_error": "In our tests on 28 metals, its plasma frequencies missed the measured ones by 13% in the median and were mostly too high, most of all in the magnets Fe and FeSn, at 1.7 and 2.6 times the measured."}, "notes": ["BoltzTraP2 interpolated the bands from 9856 irreducible k-points. The sums over the Fermi surface are at 300 K, without spin–orbit coupling. The plasma frequency is Drude's, unscreened. All electrons are taken to have one mean free path λ, which isn't calculated. Correlations that make electrons heavier are left out.", "These are the figures of the magnetic order that is given, and can change much with that order.", "The remaining notes are on the crystal's structure and ground state.", "r²SCAN puts the magnetic metals Cr, Fe and Co too low in energy beside many of their compounds, so one that has been made can seem unstable, most of all where that element is among its competing phases."], "caution": "The crystal's structure or ground state is in some doubt; see the notes after the results.", "values": {"plasma_frequency_eV": 2.87, "rms_fermi_velocity_1e5_m_per_s": 2.31, "resistivity_times_mean_free_path_1e-16_ohm_m2": 14.9, "lowest_plasma_frequency_eV": 2.46, "highest_plasma_frequency_eV": 3.26, "resistivity_times_mean_free_path_along_best_axis_1e-16_ohm_m2": 11.6, "resistivity_times_mean_free_path_along_worst_axis_1e-16_ohm_m2": 20.4}, "structure": {"cell": {"a": 5.651, "b": 5.68, "c": 5.581, "beta": 107.18}, "sites": [["W", "4e", 0.3044, 0.1706, 0.4168], ["Cr", "2a", 0, 0, 0], ["Cr", "4e", 0.2533, 0.6787, 0.2482], ["B", "4e", 0.0026, 0.1158, 0.6173], ["B", "4e", 0.424, 0.5345, 0.6192]], "relaxed_in": "r²SCAN", "starting_structure": "a guess, made by putting other elements into another crystal's structure, and relaxing or resizing it with learned potentials"}, "ground_state": {"method": "r²SCAN", "program": "dft", "energy_above_hull_meV_per_atom": 7, "magnetic_order": "antiferromagnetic"}, "notes_on_the_results": {"notes": ["The plasma frequency is 3.26 eV at 7° from c, 2.81 along b and 2.46 at 7° from the normal to the bc plane, with a root mean square of 2.87. On their own k-mesh, these sums have 0.56 states per eV and atom at the Fermi level.", "The resistivity times λ is 11.6 × 10⁻¹⁶ Ω m² at 5° from c, 15.2 along b and 20.4 at 5° from the normal to the bc plane, with a harmonic mean of 14.9.", "The remaining notes are on the crystal's structure and ground state.", "DFT often gives a metal weak moments that the real one lacks, so this one's may not be real."]}, "run_times": {"this_property": ["r²SCAN single point with band energies, 54 runs (36 atoms, 270 k-points, spin-polarised): from 99 s (bands at 70 k-points) to 4.0 min (bands at 320 k-points) on 16 vCPUs (AMD EPYC), summing to 2.6 h.", "BoltzTraP2, band interpolation and Boltzmann transport, 4 runs (36 atoms): from 5 s (32 bands, 70 irreducible k-points) to 18 s (34 bands, 1,295 irreducible k-points) on 4 vCPUs (AMD EPYC), summing to 35 s.", "BoltzTraP2, band interpolation and Boltzmann transport, 2 runs (36 atoms, 34 bands): 54 s (3,560 irreducible k-points) and 7.0 min (9,856 irreducible k-points) on 32 vCPUs (AMD EPYC).", "Together these used 46 vCPU-hours."]}}